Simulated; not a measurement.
{"subject": "A step of wet etching: the Si–Ge bond of Si(GeH₃)₂(OH)–GeH₃, attacked in water by F⁻, with 3 further water molecules", "context": "The cluster is a free molecule that stands for one site of SiGe, with no lattice to hold it. The etchant is met in ammonium fluoride and buffered HF. Clusters and etchants are crossed systematically, so this needn't be a workable etch, and one step's rate isn't a film's etch rate.", "cluster_smiles": "O[Si:1]([GeH3])([GeH3])[GeH3:2]", "etchant_smiles": "[F-:3]", "numbered_atoms": "1 is the centre, 2 leaves it, and 3 or an atom like it attacks. Protons on N, O, S and halogens are free to move, so the names are of the starting forms.", "total_charge": -1, "method": {"search": "A learned potential (OrbMol-v2), with a correction for the solvent that we fitted to DFT, searched at random for the complexes, intermediates and saddles, with protons passing directly or by way of the other molecules. It kept only paths on which the named etchant breaks the named bond, though a water may bind the centre too, and which leave the cluster's other bonds whole. So an attack by another of the molecules, on another bond or on a capping group may be faster. Most of that search ran on a quicker network that we taught to copy the potential, which then refined the lowest. All structures are closed shells, so no path by way of radicals, or of the solid's own electrons and holes, was searched.", "structures_and_vibrations": "B3LYP-D4 in PySCF, in a C-PCM continuum of water with SMD's radii (but at least 2 Å for metals), then converged the lowest candidates, followed each saddle downhill to both its ends by relaxations in short steps, and gave the vibrations, by differences of its forces. Its basis is def2-SVP on H to F, and def2-TZVP on heavier atoms without the main groups' f functions, with diffuse functions on N, chalcogens and halogens. Every structure, vibration and energy here is from DFT or beyond. ", "energies": "Final energies are single points by PySCF, in the def2-TZVPD basis with density fitting, in SMD's continuum of water at 25 °C, with SMD18's radii for Br and I and at least 2 Å for each metal. Elements past Kr have def2's scalar-relativistic core potentials, and there is no other relativity, no spin–orbit coupling and no counterpoise correction. The second continuum is C-PCM, with 1.2 times the van der Waals radii (1.32 Å for H, and at least 2.4 Å for metals) and no surface tensions. The values in a vacuum are on the same structures. There most ions with two or more negative charges don't bind their last electrons, which only the basis holds in. CCSD(T) is a composite estimate of its basis limit in a vacuum, with ωB97M-V's solvation energy added: Hartree–Fock in quadruple zeta, MP2's correlation extrapolated from triple and quadruple zeta (both by PySCF), and Psi4's DLPNO-CCSD(T) less its local MP2 in triple zeta, with its normal cut-offs, but for a tight one on pairs and looser ones on triples. The bases are jun-cc-pV(n+d)Z for H, B to F and Al to Cl, cc-pwCVnZ for the d block, and aug-cc-pwCVnZ less its highest diffuse shell for the heavier p block, with core potentials from Cu on. The d block's outer cores and the heavier p block's d shells are correlated, and other cores are frozen. On 14 small reactions of ours, the local approximation was 0.014 eV (0.6% of their mean size) from canonical CCSD(T) on average, and at most 0.04 eV (3%), and bound every complex a little too weakly.", "charges_and_bond_orders": "Charges, Wiberg's bond orders (both in intrinsic atomic orbitals) and frontier levels are ωB97M-V's in SMD. Atoms are numbered by their lines in that point's own structure, and angles are in degrees.", "free_energies": "A free energy adds to each method's energy the zero-point and thermal terms of a rigid rotor and harmonic oscillator, with Grimme's free-rotor entropy for soft modes, at 1 mol/L. Each state is the lowest arrangement that was found for it, with no symmetry number or entropy of conformers, so values are for one bond. Changes of conformer and of hydrogen bonds, the moves of protons away from an intermediate's centre or within the reactants' and products' complexes, and a metal's uptake of water are all taken to be fast.", "barriers_and_rates": "The barrier is the largest rise in free energy along the path, from the separate reactants, their complex, or any intermediate that is reached before that rise's top. B3LYP-D4, with estimated thermal terms, judges which minima off the path are so reached. But where such a minimum seemed deep enough to raise the barrier, and its way in lay within about 30 kJ/mol of that top, ωB97M-V at 25 °C settles it for all methods. Every method's barrier is along the path that is lowest by ωB97M-V, which needn't be its own lowest. Rates are Eyring's, with no tunnelling or recrossing. The continuum is that of pure water at 25 °C at every temperature, which is a rough stand-in for a hot or concentrated bath, and its own entropy is counted in the energy. Bringing molecules together costs a gas's entropy here, so a barrier from the separate reactants probably grows too fast with temperature, by roughly 15 kJ/mol in 100 K, and these rates give no reliable activation energy."}, "known_errors": "These calculations missed their check against measurements, in every method. On 31 measured rates of molecules in water, ωB97M-V's barriers are 13 kJ/mol (17%) off on average, which is over a hundredfold in rate. It orders 49 of 53 clearly different pairs of molecules' rates rightly, but its differences are about as far off as the measured ones are large. Against 19 etch rates of Si, Ge and their compounds, each taken as one site's barrier, it's 27 kJ/mol (30%) off, and orders only 16 of 21 clear pairs rightly, so it doesn't predict selectivities. Its 22 activation energies are 30 kJ/mol (51%) too low on average. No molecule tested an oxidation, fluoride's attack on Si, or any bond of Si or Ge but Si–O, and nothing tested HfO₂, ZrO₂, a low-k film or any III–V compound but AlN. For bonds of Ge, ωB97M-V rightly makes SiGe slower than Si in TMAH, but with a barrier 40 kJ/mol (46%) too high. That of Ge in H₂O₂ is 57 (83%) too high, which wrongly makes it slower than Si there, though it really etches far faster. In our own tests, three new searches in place of the one, with an earlier and less thorough way of following them up, moved 102 barriers by 4 kJ/mol (6%) on average, 13 of them by over 10, and by at most 26. Converging and vibrating the structures again in a triple-zeta basis on every atom moved 21 smaller cases' barriers by 1.2 kJ/mol (1.4%) on average, and by at most 4. The forces leave out the grid's response. Adding it, on a finer grid, moved 34 structures' free energies by 0.3 kJ/mol on average (0.4% of a typical barrier), and by at most 3.", "separate_reactants": {"about": "The zero of every level is the cluster alone at 1 mol/L, and the etchant together with its waters at 1 mol/L, each in the continuum.", "cluster": {"centre": "Si2", "centre's_charge": 0.64, "centre's_neighbours": [{"atoms": "Si2–Ge5", "group": "GeH₃, which leaves", "length_ang": 2.399, "bond_order": 0.94, "charge": 0.19}, {"atoms": "Si2–O1", "group": "OH", "length_ang": 1.68, "bond_order": 0.74, "charge": -0.9, "hydrogen_bonds_accepted": 0, "angle_from_the_leaving_atom": 111}, {"atoms": "Si2–Ge3", "group": "GeH₃", "length_ang": 2.399, "bond_order": 0.94, "charge": 0.19, "angle_from_the_leaving_atom": 109}, {"atoms": "Si2–Ge4", "group": "GeH₃", "length_ang": 2.391, "bond_order": 0.97, "charge": 0.22, "angle_from_the_leaving_atom": 110}], "highest_filled_eV": -9.041, "lowest_empty_eV": 0.87}, "etchant_with_its_waters": {"molecules": "F⁻ + 3 H₂O", "highest_filled_eV": -11.043, "imaginary_modes_counted_as_real_per_cm": ["44i"]}}, "mechanism": "associative: the centre takes a new group, and the bond breaks afterwards", "lowest_path_found": [{"point": "the reactants' complex", "molecules": "Ge₃SiH₁₀O + F⁻ + 3 H₂O", "free_energy_at_25_C_kJ_per_mol": {"ωB97M-V": 20.7, "PBE0-D3(BJ)": 17.7, "r²SCAN-D4": 14.7, "LC-ωPBE-D3(BJ)": 22.9, "ωB97M-V in C-PCM": 22.4}, "energy_without_thermal_terms_by_ωB97M-V_kJ_per_mol": -49.8, "centre": "Si2", "centre's_charge": 0.63, "centre's_neighbours": [{"atoms": "Si2–Ge5", "group": "GeH₃, which leaves", "length_ang": 2.4, "bond_order": 0.94, "charge": 0.2}, {"atoms": "Si2–O1", "group": "OH", "length_ang": 1.663, "bond_order": 0.77, "charge": -0.91, "hydrogen_bonds_accepted": 1, "angle_from_the_leaving_atom": 112}, {"atoms": "Si2–Ge3", "group": "GeH₃", "length_ang": 2.4, "bond_order": 0.94, "charge": 0.17, "angle_from_the_leaving_atom": 109}, {"atoms": "Si2–Ge4", "group": "GeH₃", "length_ang": 2.392, "bond_order": 0.96, "charge": 0.21, "angle_from_the_leaving_atom": 108}], "imaginary_modes_counted_as_real_per_cm": ["40i"]}, {"point": "saddle 1", "what": "Between the two ends of its descents, Si2–F6 forms.", "unstable_mode_per_cm": "99i", "that_mode_mostly_changes": ["Si2–F6"], "free_energy_at_25_C_kJ_per_mol": {"ωB97M-V": 43.9, "PBE0-D3(BJ)": 53.8, "r²SCAN-D4": 42.7, "LC-ωPBE-D3(BJ)": 58.8, "ωB97M-V in C-PCM": 35.1}, "energy_without_thermal_terms_by_ωB97M-V_kJ_per_mol": -29.6, "centre": "Si2", "centre's_charge": 0.78, "centre's_neighbours": [{"atoms": "Si2–Ge5", "group": "GeH₃, which leaves", "length_ang": 2.398, "bond_order": 0.92, "charge": 0.18}, {"atoms": "Si2–O1", "group": "OH", "length_ang": 1.674, "bond_order": 0.75, "charge": -0.91, "hydrogen_bonds_accepted": 0, "angle_from_the_leaving_atom": 120}, {"atoms": "Si2–Ge3", "group": "GeH₃", "length_ang": 2.398, "bond_order": 0.92, "charge": 0.18, "angle_from_the_leaving_atom": 116}, {"atoms": "Si2–Ge4", "group": "GeH₃", "length_ang": 2.446, "bond_order": 0.85, "charge": 0.09, "angle_from_the_leaving_atom": 100}, {"atoms": "Si2–F6", "group": "F", "length_ang": 2.169, "bond_order": 0.19, "charge": -0.66, "hydrogen_bonds_accepted": 2, "angle_from_the_leaving_atom": 80}]}, {"point": "intermediate 1", "what": "an adduct", "molecules": "Ge₃SiH₁₀OF⁻ + 3 H₂O", "free_energy_at_25_C_kJ_per_mol": {"ωB97M-V": 31.1, "PBE0-D3(BJ)": 38.0, "r²SCAN-D4": 30.4, "LC-ωPBE-D3(BJ)": 45.8, "ωB97M-V in C-PCM": 19.8}, "energy_without_thermal_terms_by_ωB97M-V_kJ_per_mol": -40.9, "centre": "Si2", "centre's_charge": 0.88, "centre's_neighbours": [{"atoms": "Si2–Ge5", "group": "GeH₃, which leaves", "length_ang": 2.526, "bond_order": 0.75, "charge": 0.0}, {"atoms": "Si2–O1", "group": "OH", "length_ang": 1.712, "bond_order": 0.67, "charge": -0.87, "hydrogen_bonds_accepted": 1, "angle_from_the_leaving_atom": 88}, {"atoms": "Si2–Ge3", "group": "GeH₃", "length_ang": 2.406, "bond_order": 0.91, "charge": 0.16, "angle_from_the_leaving_atom": 93}, {"atoms": "Si2–Ge4", "group": "GeH₃", "length_ang": 2.407, "bond_order": 0.9, "charge": 0.14, "angle_from_the_leaving_atom": 92}, {"atoms": "Si2–F6", "group": "F", "length_ang": 1.823, "bond_order": 0.36, "charge": -0.64, "hydrogen_bonds_accepted": 1, "angle_from_the_leaving_atom": 175}]}, {"point": "held point 1", "what": "No lower saddle was found for this part, in which Si2–Ge5 breaks. In its place this is the structure relaxed with Si2–Ge5 held apart, from which DFT falls to the bonded side when it's let go.", "force_left_on_that_bond_eV_per_ang": 0.08, "free_energy_at_25_C_kJ_per_mol": {"ωB97M-V": 39.8, "PBE0-D3(BJ)": 51.9, "r²SCAN-D4": 43.0, "LC-ωPBE-D3(BJ)": 71.9, "ωB97M-V in C-PCM": 31.1}, "energy_without_thermal_terms_by_ωB97M-V_kJ_per_mol": -30.6, "centre": "Si2", "centre's_charge": 1.17, "centre's_neighbours": [{"atoms": "Si2–Ge5", "group": "GeH₃, which leaves", "length_ang": 3.907, "bond_order": 0.05, "charge": -0.39}, {"atoms": "Si2–O1", "group": "OH", "length_ang": 1.646, "bond_order": 0.78, "charge": -0.9, "hydrogen_bonds_accepted": 1, "angle_from_the_leaving_atom": 80}, {"atoms": "Si2–Ge3", "group": "GeH₃", "length_ang": 2.4, "bond_order": 0.93, "charge": 0.17, "angle_from_the_leaving_atom": 73}, {"atoms": "Si2–Ge4", "group": "GeH₃", "length_ang": 2.4, "bond_order": 0.93, "charge": 0.17, "angle_from_the_leaving_atom": 75}, {"atoms": "Si2–F6", "group": "F", "length_ang": 1.649, "bond_order": 0.58, "charge": -0.6, "hydrogen_bonds_accepted": 0, "angle_from_the_leaving_atom": 177}]}, {"point": "intermediate 2", "what": "an intermediate with the bond broken and a new group on the centre", "molecules": "Ge₂SiH₇OF + GeH₃⁻ + 3 H₂O", "free_energy_at_25_C_kJ_per_mol": {"ωB97M-V": 38.8, "PBE0-D3(BJ)": 48.9, "r²SCAN-D4": 41.7, "LC-ωPBE-D3(BJ)": 68.6, "ωB97M-V in C-PCM": 27.7}, "energy_without_thermal_terms_by_ωB97M-V_kJ_per_mol": -35.8, "centre": "Si2", "centre's_charge": 1.14, "centre's_neighbours": [{"atoms": "Si2–Ge5", "group": "GeH₃, which leaves", "length_ang": 3.417, "bond_order": 0.13, "charge": -0.34}, {"atoms": "Si2–O1", "group": "OH", "length_ang": 1.652, "bond_order": 0.77, "charge": -0.89, "hydrogen_bonds_accepted": 1, "angle_from_the_leaving_atom": 80}, {"atoms": "Si2–Ge3", "group": "GeH₃", "length_ang": 2.393, "bond_order": 0.93, "charge": 0.17, "angle_from_the_leaving_atom": 77}, {"atoms": "Si2–Ge4", "group": "GeH₃", "length_ang": 2.392, "bond_order": 0.93, "charge": 0.17, "angle_from_the_leaving_atom": 77}, {"atoms": "Si2–F6", "group": "F", "length_ang": 1.663, "bond_order": 0.55, "charge": -0.61, "hydrogen_bonds_accepted": 0, "angle_from_the_leaving_atom": 179}]}, {"point": "saddle 2", "what": "Between the two ends of its descents, H10 moves from O1 to Ge5.", "unstable_mode_per_cm": "1214i", "that_mode_mostly_changes": ["O1–H10", "Ge5–H10"], "free_energy_at_25_C_kJ_per_mol": {"ωB97M-V": 41.8, "PBE0-D3(BJ)": 45.7, "r²SCAN-D4": 29.4, "LC-ωPBE-D3(BJ)": 62.1, "ωB97M-V in C-PCM": 32.1}, "energy_without_thermal_terms_by_ωB97M-V_kJ_per_mol": -10.9, "centre": "Si2", "centre's_charge": 1.17, "centre's_neighbours": [{"atoms": "Si2–Ge5", "group": "GeH₃, which leaves", "length_ang": 4.081, "bond_order": 0, "charge": -0.14}, {"atoms": "Si2–O1", "group": "OH", "length_ang": 1.623, "bond_order": 0.86, "charge": -0.94, "hydrogen_bonds_accepted": 2, "angle_from_the_leaving_atom": 43}, {"atoms": "Si2–Ge3", "group": "GeH₃", "length_ang": 2.397, "bond_order": 0.93, "charge": 0.16, "angle_from_the_leaving_atom": 147}, {"atoms": "Si2–Ge4", "group": "GeH₃", "length_ang": 2.402, "bond_order": 0.91, "charge": 0.15, "angle_from_the_leaving_atom": 74}, {"atoms": "Si2–F6", "group": "F", "length_ang": 1.649, "bond_order": 0.58, "charge": -0.6, "hydrogen_bonds_accepted": 0, "angle_from_the_leaving_atom": 103}], "other_changing_bonds": [{"atoms": "O1–H10", "length_ang": 1.231, "bond_order": 0.39}, {"atoms": "Ge5–H10", "length_ang": 1.863, "bond_order": 0.53}]}, {"point": "the products' complex", "molecules": "Ge₂SiH₆OF⁻ + GeH₄ + 3 H₂O", "free_energy_at_25_C_kJ_per_mol": {"ωB97M-V": -41.1, "PBE0-D3(BJ)": -24.3, "r²SCAN-D4": -40.5, "LC-ωPBE-D3(BJ)": -26.9, "ωB97M-V in C-PCM": -43.5}, "energy_without_thermal_terms_by_ωB97M-V_kJ_per_mol": -103.7, "centre": "Si2", "centre's_charge": 1.21, "centre's_neighbours": [{"atoms": "Si2–Ge5", "group": "GeH₄, which leaves", "length_ang": 4.432, "bond_order": 0, "charge": 0.38}, {"atoms": "Si2–O1", "group": "O", "length_ang": 1.586, "bond_order": 1.01, "charge": -1.06, "hydrogen_bonds_accepted": 2}, {"atoms": "Si2–Ge3", "group": "GeH₃", "length_ang": 2.41, "bond_order": 0.88, "charge": 0.11}, {"atoms": "Si2–Ge4", "group": "GeH₃", "length_ang": 2.408, "bond_order": 0.89, "charge": 0.12}, {"atoms": "Si2–F6", "group": "F", "length_ang": 1.66, "bond_order": 0.56, "charge": -0.61, "hydrogen_bonds_accepted": 0}]}], "barrier": {"at_25_C_kJ_per_mol": {"ωB97M-V": 43.9, "PBE0-D3(BJ)": 53.8, "r²SCAN-D4": 43.0, "LC-ωPBE-D3(BJ)": 71.9, "ωB97M-V in C-PCM": 35.1}, "range_over_the_methods_kJ_per_mol": 36.8, "that_range_as_percent_of_ωB97M-V's_barrier": 84, "by_ωB97M-V_it_runs": "from the separate reactants to saddle 1", "its_parts_by_ωB97M-V_kJ_per_mol": {"energy_in_a_vacuum": -119.9, "the_continuum": 90.3, "zero_point_energy": 11.2, "thermal_enthalpy": -3.6, "minus_T_times_entropy": 66.0}, "the_same_rise_by_the_structures'_B3LYP-D4_kJ_per_mol": 61.7}, "rates": [{"celsius": 25, "barrier_by_ωB97M-V_kJ_per_mol": 43.9, "log10_of_the_rate_per_second_with_1_mol_per_L_of_etchant": {"ωB97M-V": 5.1, "PBE0-D3(BJ)": 3.4, "r²SCAN-D4": 5.3, "LC-ωPBE-D3(BJ)": 0.2, "ωB97M-V in C-PCM": 6.7}, "log10_of_the_dilute_rate_constant_from_the_separate_reactants_by_ωB97M-V_L_per_mol_s": 5.1}, {"celsius": 80, "barrier_by_ωB97M-V_kJ_per_mol": 55.5, "log10_of_the_rate_per_second_with_1_mol_per_L_of_etchant": {"ωB97M-V": 4.7, "PBE0-D3(BJ)": 3.2, "r²SCAN-D4": 4.8, "LC-ωPBE-D3(BJ)": 0.5, "ωB97M-V in C-PCM": 6.0}}], "net_reaction": {"about": "That bond's reaction with the neutral reagent, between separate molecules in the continuum with no explicit water, each at 1 mol/L but for water, which is pure. Against eight measured equilibria, ωB97M-V's net reactions are 28 kJ/mol (109%) too favourable for the four in which HF replaces a borate's OH, and 6 (47%) off on average for the rest. Against the NBS tables (Wagman et al., J. Phys. Chem. Ref. Data 11, Suppl. 2, 1982), ωB97M-V in SMD hydrates a lone HF 14 kJ/mol (43%) too weakly, and a water 4 kJ/mol (16%) too strongly, which by itself makes the side with HF too high.", "smiles": "F + O[Si]([GeH3])([GeH3])[GeH3] >> O[Si](F)([GeH3])[GeH3] + [GeH4]", "free_energy_at_25_C_kJ_per_mol": {"ωB97M-V": -120.1, "PBE0-D3(BJ)": -99.8, "r²SCAN-D4": -116.3, "LC-ωPBE-D3(BJ)": -108.9, "CCSD(T)": -113.2, "ωB97M-V in C-PCM": -119.8}, "energy_without_thermal_terms_by_ωB97M-V_kJ_per_mol": -111.7}, "starts_in_the_search": 9590, "series": ["Si–GeH₃, with OH or GeH₃ on the centre, in which what changes is the number of GeH₃ groups on the centre", "Si(OH)–GeH₃, with SiH₃ or GeH₃ on the centre, in which what changes is the number of GeH₃ groups on the centre", "M(OH) with three M′H₃ groups, one of which leaves, in which what changes is the elements M and M′", "Si(GeH₃)₂(OH)–GeH₃ with each etchant"], "structures_ang": {"the separate cluster": ["O -1.601 1.310 -0.637", "Si -0.357 0.302 -0.127", "Ge -1.096 -1.977 -0.010", "Ge 0.245 1.088 2.049", "Ge 1.526 0.444 -1.608", "H -1.980 1.153 -1.516", "H -2.286 -2.132 0.962", "H -1.546 -2.491 -1.396", "H 0.051 -2.884 0.485", "H -0.954 1.015 3.019", "H 0.738 2.549 1.998", "H 1.381 0.213 2.617", "H 2.654 -0.492 -1.122", "H 1.140 0.020 -3.042", "H 2.087 1.881 -1.673"], "the reactants' complex": ["O -0.674 -0.972 0.876", "Si -0.970 -0.044 -0.472", "Ge 0.595 1.766 -0.665", "Ge -3.167 0.867 -0.218", "Ge -0.914 -1.339 -2.492", "F 1.704 -1.650 1.259", "O 2.930 -1.782 -1.043", "O 2.325 0.522 2.548", "O -0.418 0.683 3.196", "H 0.283 -1.290 1.021", "H 0.489 2.738 0.532", "H 0.306 2.573 -1.951", "H 2.055 1.271 -0.740", "H -3.270 1.732 1.057", "H -4.234 -0.246 -0.123", "H -3.517 1.758 -1.429", "H 0.490 -1.902 -2.810", "H -1.341 -0.465 -3.692", "H -1.883 -2.541 -2.415", "H 2.231 -1.661 -1.703", "H 2.456 -1.731 -0.170", "H 2.143 -0.312 2.031", "H 2.520 1.193 1.876", "H 0.555 0.737 3.065", "H -0.693 0.095 2.463"], "saddle 1": ["O 1.158 -0.251 -0.874", "Si 0.321 -0.805 0.466", "Ge 0.239 0.587 2.418", "Ge 2.057 -2.387 1.146", "Ge -1.526 -2.310 0.188", "F -1.224 0.580 -0.168", "O 0.603 2.012 -2.492", "O -1.853 0.525 -2.762", "O -0.687 3.125 -0.347", "H 0.811 0.514 -1.383", "H 1.103 0.046 3.587", "H -1.192 0.769 2.978", "H 0.776 2.006 2.103", "H 2.386 -3.495 0.100", "H 1.669 -3.173 2.433", "H 3.439 -1.750 1.482", "H -1.985 -2.370 -1.289", "H -2.761 -1.896 1.023", "H -1.190 -3.768 0.600", "H 1.427 2.430 -2.782", "H 0.240 2.592 -1.779", "H -1.708 0.477 -1.787", "H -1.070 1.023 -3.056", "H -0.932 2.172 -0.194", "H -0.100 3.346 0.392"], "intermediate 1": ["O -0.628 1.432 -0.094", "Si -0.724 -0.132 0.596", "Ge -2.501 -0.728 2.104", "Ge 0.849 -1.866 0.036", "Ge 0.739 0.715 2.473", "F -1.785 -0.603 -0.810", "O 1.911 2.118 -0.912", "O 1.890 0.286 -3.058", "O -0.799 -0.492 -3.319", "H -1.158 1.524 -0.903", "H -1.947 -1.320 3.425", "H -3.535 -1.748 1.560", "H -3.312 0.529 2.514", "H 2.292 -1.322 -0.110", "H 0.545 -2.675 -1.252", "H 0.910 -2.895 1.195", "H 1.186 -0.374 3.503", "H 0.110 1.819 3.388", "H 2.100 1.362 2.046", "H 2.487 1.851 -0.179", "H 1.002 1.928 -0.579", "H 0.944 0.028 -3.128", "H 1.926 0.911 -2.302", "H -1.198 -0.544 -2.421", "H -1.304 0.199 -3.774"], "held point 1": ["O -0.661 -0.317 1.441", "Si -0.030 -1.734 0.892", "Ge 2.367 -1.783 1.005", "Ge -1.074 -2.447 -1.148", "Ge 1.320 0.701 -1.849", "F -0.546 -2.833 2.009", "O 0.649 1.969 1.445", "O -2.920 0.872 0.379", "O -1.272 3.020 -0.241", "H -0.101 0.521 1.473", "H 2.813 -2.670 2.193", "H 2.953 -0.375 1.224", "H 2.968 -2.380 -0.281", "H -2.093 -3.575 -0.849", "H -1.834 -1.298 -1.836", "H -0.031 -3.012 -2.131", "H 2.234 1.032 -3.132", "H 2.150 1.704 -0.894", "H 0.228 1.830 -2.229", "H -0.027 2.464 0.916", "H 1.380 1.852 0.809", "H -3.550 1.066 1.090", "H -2.191 0.371 0.813", "H -1.935 2.310 -0.064", "H -0.797 2.711 -1.037"], "intermediate 2": ["O -0.791 -0.141 -1.227", "Si -1.611 -0.981 -0.065", "Ge -2.661 0.373 1.605", "Ge -0.487 -2.972 0.638", "Ge 1.018 0.197 1.774", "F -2.893 -1.582 -0.938", "O -0.071 2.390 -0.888", "O 2.129 2.044 -2.512", "O 1.922 -0.594 -1.731", "H 0.945 -0.565 -1.614", "H -2.430 -0.227 3.006", "H -4.196 0.435 1.375", "H -2.143 1.825 1.600", "H -1.154 -4.229 0.013", "H -0.575 -3.127 2.169", "H 0.998 -2.996 0.226", "H 2.389 -0.112 0.986", "H 1.726 0.260 3.213", "H 1.120 1.789 1.536", "H 0.318 2.336 0.006", "H -0.585 0.830 -1.083", "H 1.937 2.115 -3.460", "H 0.711 2.383 -1.493", "H 2.133 1.073 -2.321", "H 2.252 -0.525 -0.815"], "saddle 2": ["O 0.328 -0.249 -0.546", "Si 1.004 0.096 0.889", "Ge -0.498 -0.441 2.679", "Ge 1.851 2.342 0.973", "Ge 1.411 1.320 -2.982", "F 2.318 -0.877 1.097", "O -2.763 -2.647 0.321", "O -2.403 -0.124 -0.709", "O -0.212 -2.976 -0.932", "H 0.751 0.355 -1.531", "H -0.855 -1.943 2.684", "H -1.807 0.363 2.534", "H 0.121 -0.095 4.051", "H 2.334 2.687 2.399", "H 0.740 3.345 0.597", "H 3.036 2.553 0.007", "H 0.990 0.908 -4.446", "H 1.090 2.864 -3.040", "H 2.977 1.373 -3.161", "H -2.537 -2.600 1.263", "H -2.716 -1.709 0.010", "H -1.415 -0.109 -0.663", "H -2.689 0.597 -0.128", "H 0.040 -2.030 -0.857", "H -1.096 -3.002 -0.507"], "the products' complex": ["O -0.008 -1.138 -1.079", "Si 1.317 -0.330 -1.408", "Ge 0.991 2.048 -1.629", "Ge 3.124 -0.826 0.103", "Ge -0.986 1.422 1.949", "F 1.913 -0.775 -2.892", "O -3.199 -1.731 0.743", "O -2.451 -0.327 -1.591", "O -0.474 -2.317 1.229", "H -1.493 -0.599 -1.432", "H 2.072 2.702 -2.524", "H 1.063 2.758 -0.258", "H -0.384 2.397 -2.246", "H 4.422 -0.068 -0.266", "H 2.775 -0.433 1.556", "H 3.470 -2.335 0.113", "H -1.637 1.548 0.564", "H -0.670 2.827 2.493", "H -1.956 0.712 2.912", "H -3.049 -1.213 -0.079", "H -2.288 -1.979 1.016", "H -2.471 0.619 -1.386", "H 0.315 0.613 1.843", "H -0.153 -1.707 1.909", "H -0.244 -1.867 0.359"]}, "run_times": ["search by a learned potential (OrbMol-v2) plus a model of solvation (25 atoms): 874 s on 32 vCPUs (AMD EPYC).", "convergence of saddles, with the descents to their ends, by B3LYP-D4 in C-PCM water, in PySCF, 3 runs (25 atoms): 560 to 1,144 s each on 8 vCPUs (AMD EPYC).", "relaxation of the lowest candidates by B3LYP-D4 in C-PCM water, in PySCF, 5 runs (15 to 25 atoms): 36 to 608 s each on 8 vCPUs (AMD EPYC, Intel Xeon).", "vibrations by B3LYP-D4 in C-PCM water, in PySCF, 9 runs (12 to 25 atoms): 107 to 1,435 s each on 16 vCPUs (AMD EPYC, Intel Xeon).", "search by a learned potential (OrbMol-v2) plus a model of solvation, 3 runs (10 to 15 atoms): 23 to 170 s each on 16 vCPUs (AMD EPYC, Intel Xeon).", "relaxation of the lowest candidates by B3LYP-D4 in C-PCM water, in PySCF, 4 runs (2 to 12 atoms): 12 to 159 s each on 4 vCPUs (AMD EPYC, Intel Xeon).", "vibrations by B3LYP-D4 in C-PCM water, in PySCF, 3 runs (2 to 10 atoms): 7 to 75 s each on 4 vCPUs (AMD EPYC, Intel Xeon).", "search by a learned potential (OrbMol-v2) plus a model of solvation, 2 runs (2 to 5 atoms): 11 to 15 s each on 4 vCPUs (AMD EPYC).", "def2-TZVPD single points in PySCF, in four functionals in SMD water, and in ωB97M-V also in C-PCM and a vacuum, 12 runs (2 to 25 atoms): 11 to 1,180 s each on 4 vCPUs (AMD EPYC, Intel Xeon)."]}